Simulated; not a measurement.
{"formula": "CsCoAmSe3", "space_group": "Cmcm", "property": "magnetic ground state among collinear orders", "method": {"name": "r²SCAN+rVV10", "program": "dft", "known_error": "On compounds of Ce, Yb and the actinides in our tests, it told rightly whether a magnet has a net moment or is an antiferromagnet in 29 of 41, and gave moments to 30 of 43 that have no magnetic order."}, "notes": ["The moments are spins alone, and a site's is that within a sphere whose radius is about 0.4 of its atom's shortest bond.", "A label such as Se1 counts that element's sites, in the structure's order.", "The values with spin–orbit coupling rest on a further run, with no atom moved and the spins started along c. All the others leave it out.", "Nearly all the compounds of Am from which the hull is built are copies of like elements' compounds, so a missing competing phase is likelier than usual.", "A partly filled 5f shell has several states in r²SCAN, and a calculation can end in one that is up to 0.1 eV per atom above the lowest, with another gap and another ranking of the magnetic orders. In our tests against measurement, r²SCAN bound trivalent americium too weakly, by about 0.8 eV for each Am atom, and tetravalent by 0.4. So it can make americium divalent where it really isn't.", "The moments on americium are the spins alone, without the orbital moment. In trivalent americium, the usual kind, the orbital moment cancels the spin, so americium may really have no moment.", "The fillings of the 5f orbitals in these states weren't compared, so some of the difference between them may not be a coupling of the spins.", "Plain r²SCAN's moments in the antiferromagnetic metals that we tested were about right where the measured ones are large, but 1 to 2 μB too high where those are about 2 μB or less. Plain r²SCAN also gives moments, small or large, to many metals that have no magnetic order.", "r²SCAN puts the filled 5f levels of americium too high and the empty ones too low, which can close a gap.", "Without a U, r²SCAN+rVV10 can turn an insulating sulfide or selenide with moments into a metal, as r²SCAN did GaV₄S₈ in our tests, though most such metals had no gap in HSE06 either."], "caution": "Some of these results are doubtful; see the notes after them.", "structure": {"cell": {"a": 4.152, "b": 15.706, "c": 10.975}, "sites": [["Cs", "4c", 0, 0.2616, 0.25], ["Co", "4c", 0, 0.5353, 0.25], ["Am", "4a", 0, 0, 0], ["Se", "4c", 0, 0.946, 0.25], ["Se", "8f", 0, 0.3818, 0.5658]], "relaxed_in": "r²SCAN+rVV10", "starting_structure": "a guess, made by putting other elements into another crystal's structure, with its cell estimated from like compounds, by learned potentials and a fit to DFT's volumes"}, "values": {"magnetic_order": "antiferromagnetic", "kind_of_order_is_decided_in_this_method": false, "net_moment_μB_per_formula_unit": 0.0, "site_moments_μB": {"Co": [2.34, -2.34], "Am": [5.91, -5.91], "Se1": [0.14, -0.14], "Se2": [0.16, -0.16]}, "with_spin_orbit": {"sizes_of_spin_moments_μB": {"Co": 2.32, "Am": 5.67, "Se": 0.14}}, "without_it_on_the_same_k_points": {"sizes_of_spin_moments_μB": {"Co": 2.34, "Am": 5.91, "Se": 0.15}}, "list_of_orders": [{"order": "the ground state's order (spins opposed in all of the Am–Co pairs at 3.54 Å, none of the Am–Am pairs at 5.59 Å, none of the Co–Co pairs at 5.71 Å and none of the Am–Co pairs at 7.74 Å)", "energy_meV_per_magnetic_atom": -61}, {"order": "Am opposed to Co (spins opposed in all of the Am–Co pairs at 3.54 Å, none of the Am–Am pairs at 5.59 Å, none of the Co–Co pairs at 5.71 Å and all of the Am–Co pairs at 7.74 Å)", "energy_meV_per_magnetic_atom": -60}, {"order": "spins opposed in half of the Am–Co pairs at 3.54 Å, none of the Am–Am pairs at 5.59 Å, all of the Co–Co pairs at 5.71 Å and half of the Am–Co pairs at 7.74 Å", "energy_meV_per_magnetic_atom": -39}, {"order": "spins opposed in half of the Am–Co pairs at 3.54 Å, all of the Am–Am pairs at 5.59 Å, all of the Co–Co pairs at 5.71 Å and half of the Am–Co pairs at 7.74 Å", "energy_meV_per_magnetic_atom": -30}, {"order": "parallel spins", "energy_meV_per_magnetic_atom": 0}]}, "ground_state": {"method": "r²SCAN+rVV10", "program": "dft", "energy_above_hull_meV_per_atom": 0}, "notes_on_the_results": {"notes": ["By their coarse meshes of k-points, the list's energies can be several meV off.", "The magnetic order is undecided, since the lowest states are too close to rank with confidence. One of them has a net moment of 3.0 μB per formula unit, and the values are for another. Spins are opposed in all of the Am–Co pairs at 3.48 Å and in none of the Am–Am pairs at 4.15 Å. The spins form alternating (012) layers, 2.6 Å apart. The pairs that Se bridges at over 140° are Am–Se–Am at 5.49 Å (146°), all parallel.", "This is the lowest state found from 12 collinear starts. The list's distances and energies, per Co or Am atom, are from rougher runs with fewer k-points, on the structure relaxed from parallel spins. With the two compared states relaxed and with the full k-points, this state lies 68 meV per Co or Am atom below parallel spins. The list leaves out further states, from −22 up.", "Spin–orbit coupling takes the ground state's density of states at the Fermi level from 0.41 to 0.52 per eV per atom."]}}